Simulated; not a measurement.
{"step": "Hf(N(CH3)2)4(NH)* → Hf(N(CH3)2)4* + NH*", "face": "HfN(100)", "about": "Part of a network of reactions for the thermal atomic layer deposition of HfN on itself. The slab was cut from the crystal at rev-vdW-DF2's lattice (a = 4.529 Å), and is 6.9 Å thick, with its lowest 50% of atoms held and Hf and N outermost. In rev-vdW-DF2 it had the lowest surface energy of 6 endings with the film's own formula, of 6 low-index faces that aren't polar, each in its smallest cell. In rev-vdW-DF2's tests of this slab with Cl, CO and an adatom, a finer k-mesh than the energies' moved an energy of adsorption by up to 0.02 eV (1.1%), a wider cell (where the site was the same) by 0.01 eV (0.6%), and more held layers by 0.07 eV (3.0%), where the percentages are of those energies' mean size. Its low work function can bring the program's warning of density in the vacuum, but 7.5 Å more vacuum moved the energies of NH₃, NH₂ and Br by at most 0.001 eV (0.1% of their binding). Vibrations are taken on a rigid slab, so by the reduced mass the stretch of a bond to one of its N, other than H's, can be a quarter or more too low.", "method": "Plane-wave PAW DFT in our DFT code. rev-vdW-DF2 made the structures and vibrations, from starts that learned potentials proposed, and r²SCAN+rVV10, optB88-vdW and RPBE are single points on those structures. optB88-vdW is close kin to rev-vdW-DF2, so their agreement shows little, and RPBE has no dispersion, so it binds large fragments too weakly. A star marks what is adsorbed. Each fragment is alone in its cell on a clean face, where a film that grows is crowded and rough. Energies are electronic, with no zero-point energy unless they say so. The slab is Hf60N60, with its lowest 60 atoms held, in a cell of 1.54 nm² by 27.5 Å, with a dipole correction. Its k-mesh is 2×2 shifted for structures and 3×3 shifted for energies, which are extrapolated from a Gaussian smearing of 0.2 eV. Each energy had a search for lower electronic states. rev-vdW-DF2's also tested for a magnet, and the other methods have spin only where it found one. Wavenumbers are with the slab held still, so by the reduced mass the stretch of a bond to one of its atoms is too low, by up to about half where that atom is much the lighter. Reactants and products are each at their lowest found, and apart, from runs that aren't among those timed here. For a metal complex that any cycle doses, a whole silane, H2, O2, O3 and N2O, that is only among the forms in which it lands from the gas. Atoms count as bonded within 1.22 times the sum of their covalent radii plus 0.1 Å, and hollows of different stacking aren't told apart.", "search": "The learned potential PET-MAD began 18 scans and 40 guesses with the bonds half made, and refined the lowest, which it also tried at 24 other places. Another learned potential climbed from 32 copies of the lowest tops. DFT tried 1 of the lowest paths, and a lower one may exist. Moves between sites and conformers are taken to be faster than the step. One calculator jumped between all these structures, which is the likely cause of any warning on its trajectory's energy.", "known_errors": ["Against 15 barriers of small molecules on Ru, Rh, Ir and NiAl, derived from measurements (three are those of functionals that match molecular beams, one of them RPBE), the mean absolute error was 0.41 eV (46% of the mean size) in rev-vdW-DF2, 0.50 (55%) in r²SCAN+rVV10, 0.35 (39%) in optB88-vdW and 0.16 (18%) in RPBE. On average rev-vdW-DF2 put the 7 from the gas 0.56 eV (77%) too low, the 5 splittings on the surface 0.29 eV (31%) too low and the 3 recombinations 0.28 eV (22%) too high. In rev-vdW-DF2, 29 differences between them of over 0.2 eV (0.87 on average) were 58% off, and 86% had the right sign. So rev-vdW-DF2 missed our pass mark (0.2 eV and 25%, with differences under 50% off and 85% right in sign). RPBE met it. Trends between faces are barely tested. No measured case had a halogen, a precursor or a large ligand, or was on Mo or a silicide.", "In all 26 whole reactions that were checked against tabulated enthalpies (of metal halides, carbonyls and RuO₄), all four methods put the way from the gaseous precursor to the film too far uphill, by a mean 1.6 to 1.9 eV a molecule (47% to 57% of the mean size). Their spread doesn't show this error, and how it's shared among the steps is unknown.", "A random 162 steps were searched again on PET-MAD alone, about three times as hard and from another seed. In rev-vdW-DF2 its top was over 0.1 eV lower (about 14% of a typical barrier) in 24, and that much higher in 11. Only 10 of the lower ones were converged saddles that lead to the products, and those were at most 0.5 eV lower.", "As a test of the program alone, VASP made r²SCAN+rVV10 single points on the same structures for 1099 steps of smaller fragments without spin. Its barriers differed from our DFT code's by a mean 0.004 eV (0.6% of their mean size), and by at most 0.03."], "outcome": "The top is a saddle that was converged on DFT's forces, with a negative curvature along its mode. DFT relaxations from its two sides gave the structures before and after it. Those could stop at 0.05 eV/Å, so either may be a shelf and no true minimum.", "top_above_the_reactants_eV": {"rev-vdW-DF2": 1.94, "r²SCAN+rVV10": 2.11, "optB88-vdW": 1.94, "RPBE": 1.92, "range": "0.19 eV, 10% of their mean size (0.17 eV without RPBE)"}, "reaction_energy_eV": {"rev-vdW-DF2": 1.81, "r²SCAN+rVV10": 1.97, "optB88-vdW": 1.78, "RPBE": 1.5, "range": "0.47 eV, 27% of their mean size (0.19 eV without RPBE)", "signs": "agree"}, "rates": {"about": "By transition-state theory, at kT/h over the highest in free energy of the top and the two sides, with no tunnelling, diffusion or count of equivalent paths. Where two fragments meet, a constant is per site, and is to be multiplied by both coverages. The adsorbate's atoms vibrate harmonically on a rigid slab, with imaginary modes and those under 50 cm⁻¹ raised to that, which understates the entropy of what is loosely bound.", "°C": [200, 300, 400], "forward": {"rev-vdW-DF2_zero_point_change_to_the_top_eV": -0.02, "rev-vdW-DF2_prefactor_over_the_top_at_300_°C_per_s": "1.0e+13", "log10_rate_constant_per_s": {"rev-vdW-DF2": [-7.5, -3.9, -1.3], "r²SCAN+rVV10": [-9.2, -5.3, -2.5], "optB88-vdW": [-7.5, -3.8, -1.3], "RPBE": [-7.2, -3.7, -1.1], "range": [2.0, 1.6, 1.4], "range_without_RPBE": [1.7, 1.5, 1.2]}}, "backward": {"rev-vdW-DF2_zero_point_change_to_the_top_eV": -0.01, "rev-vdW-DF2_prefactor_over_the_top_at_300_°C_per_s": "1.4e+12", "log10_rate_constant_per_s": {"rev-vdW-DF2": [10.8, 11.1, 11.2], "r²SCAN+rVV10": [10.8, 11.0, 11.2], "optB88-vdW": [10.5, 10.8, 11.0], "RPBE": [7.7, 8.5, 9.0], "range": [3.1, 2.6, 2.2], "range_without_RPBE": [0.3, 0.3, 0.2]}}}, "in_rev-vdW-DF2": {"apart": {"Hf(N(CH3)2)4(NH)*": "Hf to 4 Hf and 1 N; N to 1 Hf (×4)", "Hf(N(CH3)2)4*": "Hf to 4 Hf and 1 N; N to 1 Hf (×3)", "NH*": "N to 1 Hf"}, "along_the_path": {"before": {"eV_against_the_top_on_the_structures_mesh": -1.92, "parting_Hf1–N38_Å": 2.02, "bonded": "Hf to 4 Hf and 1 N; N to 1 Hf (×4)"}, "top": {"eV_against_the_top_on_the_structures_mesh": 0.0, "parting_Hf1–N38_Å": 3.58, "bonded": "Hf to 4 Hf and 1 N; N to 1 Hf (×3); N to 2 Hf"}, "after": {"eV_against_the_top_on_the_structures_mesh": -0.2, "parting_Hf1–N38_Å": 4.09, "bonded": "Hf to 4 Hf and 1 N; N to 1 Hf (×3); N to 2 Hf"}}, "at_the_top": {"bonds_to_the_slab_Å": {"Hf1–N(s)": [2.31], "Hf1–Hf(s)": [3.14, 3.28, 3.39, 3.53], "N6–Hf(s)": [2.29], "N15–Hf(s)": [2.37], "N33–Hf(s)": [2.32], "N38–Hf(s)": [2.0, 2.7]}, "own_bonds_Å": {"Hf1–N6": 2.33, "C2–N6": 1.47, "N6–C7": 1.48, "Hf1–N15": 2.21, "C11–N15": 1.48, "N15–C16": 1.47, "Hf1–N24": 2.08, "C20–N24": 1.45, "N24–C25": 1.46, "Hf1–N33": 2.32, "C29–N33": 1.48, "N33–C34": 1.48}, "bader_charge_e": -1.57, "bader_charges_e": {"Hf1": 2.18, "C2": 0.25, "N6": -1.21, "C7": 0.29, "C11": 0.29, "N15": -1.21, "C16": 0.29, "C20": 0.36, "N24": -1.16, "C25": 0.32, "C29": 0.31, "N33": -1.21, "C34": 0.29, "N38": -1.38}, "work_function_eV": {"clean": 2.87, "with_it": 2.76}, "d_band_centre_of_the_bonded_atoms_when_clean_eV": 1.44, "largest_move_of_a_slab_atom_Å": 0.3, "wavenumbers_cm-1": "164i 49 66 76 84 95 101 103 117 118 127 142 155 172 177 185 188 198 200 207 221 234 241 251 253 263 278 286 306 329 336 355 360 364 400 404 435 444 500 506 513 554 587 646 886 888 896 936 999 1013 1014 1049 1056 1062 1065 1067 1071 1074 1080 1106 1113 1115 1118 1129 1184 1188 1194 1230 1354 1361 1375 1380 1385 1395 1402 1407 1415 1417 1419 1420 1423 1428 1432 1432 1435 1444 1445 1451 1461 1463 1464 1483 2679 2781 2803 2830 2837 2846 2858 2864 2868 2872 2883 2896 2903 2906 2913 2916 2937 2959 2968 2980 3012 3014 3043 3117 3373", "structure_Å": "Hf1 0.00 0.00 2.42; C2 2.95 1.58 2.76; H3 3.38 0.61 2.48; H4 3.58 2.42 2.36; H5 3.00 1.70 3.86; N6 1.57 1.72 2.27; C7 1.08 2.96 2.88; H8 1.85 3.76 2.79; H9 0.18 3.34 2.37; H10 0.85 2.84 3.96; C11 -2.16 2.38 2.83; H12 -1.49 3.09 2.33; H13 -3.21 2.70 2.63; H14 -2.00 2.46 3.92; N15 -1.96 1.00 2.33; C16 -3.15 0.25 2.79; H17 -4.07 0.77 2.45; H18 -3.15 -0.76 2.38; H19 -3.22 0.20 3.89; C20 -0.75 0.26 5.57; H21 -0.37 1.05 6.24; H22 -1.72 0.58 5.18; H23 -0.92 -0.64 6.20; N24 0.18 -0.02 4.49; C25 1.47 -0.42 5.04; H26 2.19 -0.66 4.24; H27 1.38 -1.32 5.69; H28 1.92 0.38 5.67; C29 -1.79 -2.72 3.07; H30 -2.72 -2.45 2.55; H31 -1.78 -3.83 3.11; H32 -1.84 -2.34 4.11; N33 -0.60 -2.24 2.35; C34 0.52 -3.00 2.94; H35 0.50 -2.91 4.05; H36 0.45 -4.08 2.69; H37 1.50 -2.64 2.58; N38 3.30 -1.27 1.85; H39 3.68 -1.91 2.56; Hf(s) -0.92 -2.24 0.05; Hf(s) 1.40 1.69 -0.01; Hf(s) 2.26 -1.46 0.14; Hf(s) -1.76 0.89 -0.03; N(s) 0.26 -0.28 0.14; Hf(s) 5.20 -0.71 0.01"}}, "notes": ["Whatever has over nine atoms other than H is in a wider cell than the rest. Each energy is taken against its own cell's clean slab."], "run_times": ["a search for a fragment's poses with the learned potential PET-MAD (159 atoms): 2,479 s on 16 vCPUs (Intel Xeon).", "a search for a step's saddles with the learned potential PET-MAD (159 atoms): 6,370 s on 16 vCPUs (Intel Xeon).", "rev-vdW-DF2 search for a saddle and its ends in our DFT code, with the learned potential PET-MAD choosing the steps (159 atoms): 1,928 s on 16 vCPUs (AMD EPYC).", "rev-vdW-DF2 relaxation of a slab in our DFT code (120 atoms): 125 s on 16 vCPUs (AMD EPYC).", "a run of our DFT code that needed more memory, 2 runs (120 to 159 atoms): 345 to 471 s each on 16 vCPUs (AMD EPYC, Intel Xeon).", "rev-vdW-DF2 single point on a slab in our DFT code, with a search for lower electronic states, 2 runs (120 to 159 atoms): 564 to 1,102 s each on 32 vCPUs (AMD EPYC, Intel Xeon).", "r²SCAN+rVV10 single point on a slab in our DFT code, with a search for lower electronic states, 2 runs (120 to 159 atoms): 994 to 1,231 s each on 16 vCPUs (Intel Xeon).", "optB88-vdW single point on a slab in our DFT code, with a search for lower electronic states, 2 runs (120 to 159 atoms): 323 to 719 s each on 16 vCPUs (Intel Xeon).", "RPBE single point on a slab in our DFT code, with a search for lower electronic states, 2 runs (120 to 159 atoms): 158 to 226 s each on 16 vCPUs (AMD EPYC, Intel Xeon).", "rev-vdW-DF2 single point on a slab in our DFT code, with a search for lower electronic states (120 atoms): 122 s on 16 vCPUs (AMD EPYC).", "searches for saddles and their ends with a learned potential, and not DFT (159 atoms): 28 s on one shared H100.", "rev-vdW-DF2 force constants of an adsorbate by finite differences in our DFT code, 7 runs (159 atoms): 1,725 to 4,729 s each on 16 vCPUs (AMD EPYC, Intel Xeon)."]}